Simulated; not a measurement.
{"formula": "InGa2Sn", "space_group": "P4/mmm", "property": "relaxed structure and formation energy", "method": {"name": "r²SCAN", "program": "dft", "known_error": "On alloys and other crystals with few anions or none in our tests, it missed measured formation enthalpies by 0.05 eV per atom and volumes by 1.5% on average. Its competing phases and elements may have used any of our builds. Put on one zero, their energies agreed within 0.13 meV per atom in nine of ten, but about one magnetic run in fifty ended in another state."}, "notes": ["A learned potential took the relaxation's first steps, and DFT finished it. No distortion of lower symmetry was looked for, except any that an order of spins or orbitals brings, so the crystal may be unstable against one.", "The values with spin–orbit coupling rest on a further run, with no atom moved. All the others leave it out.", "The hull is built from a list of measured and predicted phases of these elements, in the same method. Most of those were relaxed by a learned potential and then loosely by DFT, which in a few left the potential's cell as it was.", "The states at the Fermi level are averaged over about 0.1 eV.", "The formation energy is relative to tetragonal In, α-Ga and grey Sn.", "Our list of phases has no other structure of this formula, so none was compared.", "r²SCAN puts grey tin, the reference for Sn, about 0.1 eV per atom too far below white tin, the metal (against the real difference in Mehl et al., arXiv:2010.07168). So a metal's formation energy can be about 0.1 eV too high for each Sn atom, as our fit to measured intermetallics also finds, with a wide scatter. That changes its energy above the hull only where elemental Sn is a competing phase."], "structure": {"cell": {"a": 4.69, "c": 4.09}, "sites": [["In", "1a", 0, 0, 0], ["Ga", "2e", 0, 0.5, 0.5], ["Sn", "1c", 0.5, 0.5, 0]], "relaxed_in": "r²SCAN", "before_relaxation": {"source": "a calculated one from the Alexandria database", "space_group": "P4/mmm", "cell": {"a": 4.809, "c": 4.042}, "sites": [["In", "1a", 0, 0, 0], ["Ga", "2e", 0, 0.5, 0.5], ["Sn", "1c", 0.5, 0.5, 0]]}}, "values": {"formation_energy_eV_per_atom": 0.161, "energy_above_hull_meV_per_atom": 161, "cohesive_energy_eV_per_atom": 2.67, "band_gap_eV": 0.0, "states_at_fermi_level_per_eV_per_atom": 0.44, "unenhanced_sommerfeld_coefficient_mJ_per_K2_per_mol_of_atoms": 1.03, "density_g_per_cm3": 6.88, "volume_Å3_per_atom": 22.49, "magnetic_order": "none", "formation_energy_with_spin_orbit_eV_per_atom": 0.163, "band_gap_with_spin_orbit_eV": 0.0, "states_at_fermi_level_with_spin_orbit_per_eV_per_atom": 0.44, "dimensions_of_bonding": 3, "is_polar": false, "nearest_neighbours_Å": {"Ga–Sn": 3.11, "In–Ga": 3.11}, "neighbours": {"In": "8 Ga at 3.11 Å and 4 Sn at 3.32 Å [cuboctahedron]", "Ga": "4 In at 3.11 Å, 4 Sn at 3.11 Å and 4 Ga at 3.32 Å [cuboctahedron]", "Sn": "8 Ga at 3.11 Å and 4 In at 3.32 Å [cuboctahedron]"}, "lowest_mixture_of_other_formulas": [{"formula": "Ga", "share_of_atoms": 0.5}, {"formula": "In", "share_of_atoms": 0.25}, {"formula": "Sn", "share_of_atoms": 0.25}], "energy_above_that_mixture_meV_per_atom": 161}, "notes_on_the_results": {"notes": ["No lower state came from starting with parallel or opposed spins."]}, "run_times": {"relaxation_and_ground_state": ["The learned potential PET-MAD, first guess at the structure, which DFT may not use (4 atoms): 12 s on 4 vCPUs (AMD EPYC).", "r²SCAN single point, 10 runs: from 6 s (4 atoms, 360 k-points, light settings) to 15 s (8 atoms, 192 k-points, spin-polarised, light settings) on 4 vCPUs (AMD EPYC), summing to 85 s.", "r²SCAN relaxation (4 atoms, 432 k-points, 6 steps): 11 s on 4 vCPUs (AMD EPYC).", "r²SCAN relaxation (4 atoms, 2,420 k-points, 10 steps): 15 s on 16 vCPUs (AMD EPYC).", "r²SCAN single point with band energies (4 atoms, 490 k-points, bands at 229 k-points): 11 s on 4 vCPUs (AMD EPYC).", "r²SCAN single point with density of states (4 atoms, 1,458 k-points): 12 s on 4 vCPUs (AMD EPYC).", "r²SCAN+SOC single point with density of states (4 atoms, 1,458 k-points): 17 s on 16 vCPUs (AMD EPYC).", "Together these used 17 vCPU-minutes."]}}